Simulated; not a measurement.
{"formula": "MnInPuCl6", "space_group": "P-31c", "property": "magnetic ground state among collinear orders", "method": {"name": "r²SCAN+U+rVV10 (U = 1.7 eV on Mn)", "program": "dft", "known_error": "On oxides and halides with a U in our tests, it told rightly whether a magnet has a net moment or is an antiferromagnet in 158 of 184, missed measured ordered moments by 0.3 μB on average, and gave an order to 10 of 11 that really have none."}, "notes": ["The moments are spins alone, and a site's is that within a sphere whose radius is about 0.4 of its atom's shortest bond.", "The values with spin–orbit coupling rest on a further run, with no atom moved and the spins started along c. All the others leave it out. A small change in an actinide's spin doesn't show that the coupling matters little.", "A partly filled 5f shell has several states in r²SCAN, and a calculation can end in one that is up to 0.1 eV per atom above the lowest, with another gap and another ranking of the magnetic orders.", "The moments on plutonium are the spins alone, without the orbital moment, which opposes the spin and is usually as large or larger. The real moments on plutonium, and their order, may be quite different, or they may vanish. With five 5f electrons plutonium's real moment is about 1 μB at most, and with six it is zero, so a larger spin here doesn't mean a larger real moment.", "r²SCAN puts the filled 5f levels of plutonium too high and the empty ones too low, so the real gap may be much wider than r²SCAN's, as it was by 1.5 to 2 eV in our tests of three dioxides.", "With spin–orbit coupling a gap in r²SCAN+U+rVV10 is usually too narrow, so it needn't be nearer the real one than the gap without."], "caution": "Some of these results are doubtful; see the notes after them.", "values": {"magnetic_order": "antiferromagnetic", "kind_of_order_is_decided_in_this_method": true, "net_moment_μB_per_formula_unit": 0.0, "site_moments_μB": {"Mn": [4.49, -4.49], "Pu": [4.71, -4.71], "Cl": [0.04, -0.04, 0.0]}, "with_spin_orbit": {"sizes_of_spin_moments_μB": {"Mn": 4.49, "Pu": 4.55}}, "without_it_on_the_same_k_points": {"sizes_of_spin_moments_μB": {"Mn": 4.49, "Pu": 4.71}}, "list_of_orders_from_another_structure_or_filling": [{"order": "the ground state's order (spins opposed in 2/3 of the Mn–Pu pairs at 3.94 Å and all at 6.66 Å)", "energy_meV_per_magnetic_atom": -53}, {"order": "spins opposed in 2/3 of the Mn–Pu pairs at 3.94 Å and half at 6.66 Å", "energy_meV_per_magnetic_atom": -53}, {"order": "spins opposed in 2/3 of the Mn–Pu pairs at 3.94 Å and none at 6.66 Å", "energy_meV_per_magnetic_atom": -53}, {"order": "spins opposed in 1/3 of the Mn–Pu pairs at 3.94 Å and half at 6.66 Å", "energy_meV_per_magnetic_atom": -48}, {"order": "parallel spins", "energy_meV_per_magnetic_atom": 0}, {"order": "Mn opposed to Pu (spins opposed in all of the Mn–Pu pairs at 3.94 Å and all at 6.66 Å)", "energy_meV_per_magnetic_atom": 90}]}, "structure": {"cell": {"a": 6.888, "c": 13.101}, "sites": [["Mn", "2c", "1/3", "2/3", 0.25], ["In", "2b", 0, 0, 0], ["Pu", "2d", "2/3", "1/3", 0.25], ["Cl", "12i", 0.0199, 0.3812, 0.1367]], "relaxed_in": "r²SCAN+U+rVV10 (U = 1.7 eV on Mn)", "starting_structure": "a calculated one from the Alexandria database"}, "ground_state": {"method": "r²SCAN+U+rVV10", "program": "dft", "energy_above_hull_meV_per_atom": 63}, "notes_on_the_results": {"notes": ["By their coarse meshes of k-points, the list's energies can be several meV off.", "Spins are opposed in 2/3 of the Mn–Pu pairs at 3.98 Å. The spins form (102) layers 1.5 to 2.9 Å apart, two up and two down.", "This is the lowest state found from 13 collinear starts. The list's distances and energies, per Mn or Pu atom, are from rougher runs with fewer k-points, on the structure to which parallel spins first relaxed. With the two compared states relaxed and with the full k-points, this state lies 3.0 meV per Mn or Pu atom below parallel spins. The list leaves out further states, from −48 up. In the list, the state at +90 is a metal.", "Parallel spins gain 62 meV per Mn or Pu atom by a distortion that changes the crystal's symmetry, to which an opposed order led, and the comparison allows for that. Much of that gain may come from another filling of the f orbitals, and not from the atoms' moves.", "In its magnetic order, a distortion strains the crystal by up to 0.3% and shifts atoms by up to 0.03 Å, which is averaged out in the structure that is given.", "The list is from before parallel spins gained 62 meV per Mn or Pu atom, so its differences hold much of that gain, and aren't couplings of the spins.", "The ground state's band edges weren't searched for again with spin–orbit coupling, so its gap with that may be too wide."]}}